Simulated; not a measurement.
{"formula": "AlAs", "space_group": "F-43m", "property": "point defect", "of": {"defect": "C on As's site"}, "method": {"name": "HSE06 supercell at one k-point, with the atoms relaxed from where r²SCAN left them after a search in PBEsol, and corrected for its size, with r²SCAN's changes of energy in a larger supercell of 128 atoms", "program": "VASP 6.6.1, with our DFT code for the band gap and the permittivities, and pydefect 0.10.1 for the correction", "known_error": "Only two deep acceptors' levels were checked, which were 0.06 and 0.13 eV deeper than measured; those tests had no larger supercell and no relaxation in the hybrid."}, "notes": ["Charges from +1 to −1 were calculated, in a supercell of 54 atoms whose images lie 12.0 Å apart. There, at one mean-value k-point, away from Γ, VASP relaxed eight defect structures with PBEsol, and then, with r²SCAN, the best at each charge that the defect held. A relaxation stops, often at its first step in the second functional, once it is predicted to gain under 4 meV more in the first or 8 meV in the second, and that gain is counted. One that runs out of steps may have up to 50 meV left. The size correction (after Kumagai and Oba) uses a static permittivity of 10.2.", "Only the nearest neighbours are listed, so longer bonds may be left out.", "A shallow level's depth isn't the hybrid's own, since the model takes its mass and permittivity from the study in r²SCAN.", "The remaining notes are on the crystal's structure and ground state.", "The gap in r²SCAN is typically 20 to 30% too narrow, by our tests."], "caution": "Some of these results are doubtful; see the notes after them.", "structure": {"cell": {"a": 5.678}, "sites": [["Al", "4a", 0, 0, 0], ["As", "4c", 0.25, 0.25, 0.25]], "relaxed_in": "r²SCAN", "starting_structure": "a measured one from the Crystallography Open Database"}, "values": {"host_band_gap_eV": 2.09, "stable_charges": [0, -1], "transition_levels": [{"charges": "0/-1", "above_valence_band_eV": 0.1, "below_conduction_band_eV": 2.0, "kind": "shallow acceptor"}]}, "ground_state": {"method": "r²SCAN", "program": "our DFT code", "energy_above_hull_meV_per_atom": 0, "magnetic_order": "none"}, "notes_on_the_results": {"notes": ["VASP then relaxed the perfect cell and three of the defect's structures in HSE06, on the same lattice. The perfect cell's atoms hardly moved. The valence-band top is the perfect cell's highest level, moved by r²SCAN's step from its k-point to the true top, and the gap of 2.1 eV is HSE06's by our DFT code.", "With r²SCAN, VASP also relaxed the states that are stable or nearly so in a larger supercell, of 128 atoms whose images lie 16.1 Å apart, and corrected them likewise. That changed their energies by −0.17 eV at −1. HSE06 wasn't run in that cell, and its energies at those charges are given the same changes.", "As the Fermi level rises through the gap, the defect's charge goes from 0 to −1. (0/−1) is shallow: no deeper state of its hole was found, and a hydrogen-like model with a calculated band mass of 0.73 free-electron masses binds it by roughly 0.096 eV. No positive state was found to be stable in the gap.", "Counting from the valence-band top, the study from r²SCAN's energies, in the same gap, has (0/−1) shallow, about 0.096 eV from the valence-band top by a hydrogen-like model.", "At a charge of −1, it has 4 Al at 2.04 Å, where As had 4 Al at 2.46 Å.", "In HSE06 some of the charge is in a band at a charge of 0, so that state is left out.", "The defect's own relaxation in HSE06 gained 0.01 eV at +1 and 0.00 eV at −1.", "These further numbers aren't settled. A state at a charge of 0 isn't counted, since some of the charge is in a band. If it is counted, then by HSE06's own states, at +1, 0 and −1, (0/−1) lies 0.11 eV above the valence-band top. The energy of so spread a hole depends on the cell. At its one k-point, the perfect crystal's highest filled level lies 0.07 eV below the valence-band top, and the hole gains up to 0.11 eV by exchange with itself."]}, "run_times": {"this_property": ["Our DFT code, r²SCAN single point (2 atoms, 6×6×6 k-mesh): 4 s on 4 vCPUs (AMD EPYC).", "Our DFT code, HSE06 single point with band energies (2 atoms, 6×6×6 k-mesh, bands at 1 k-point): 5 s on 16 vCPUs (AMD EPYC).", "Our DFT code, r²SCAN single point with band energies (2 atoms, 7×7×7 k-mesh, bands at 4 k-points): 5 s on 4 vCPUs (AMD EPYC).", "Our DFT code, r²SCAN DFPT Γ-point phonons, permittivity and Born charges with their ground state (2 atoms, 7×7×7 k-mesh, 7×7×7 k-mesh for the density and further k-points of its own for the field's response): 6 s on 4 vCPUs (AMD EPYC).", "pydefect, finite-size charge corrections, 10 runs: 2 to 3 s each on 4 vCPUs (Intel Xeon), summing to 21 s.", "Its runs, timed or not, include those on the perfect crystal, and the semilocal search for the defect's structures."]}}